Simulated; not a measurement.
{"formula": "CsNdP4O12", "space_group": "P2_1", "property": "orbital make-up of the electronic states", "method": {"name": "r²SCAN, with Löwdin's projections of the states", "program": "our DFT code", "known_error": "In our tests on 61 crystals, our DFT code and VASP agreed within 0.05 eV on a centre and 1 point on a share nine times in ten, but another choice of orbitals often changes a share by 10 to 60% of itself, and typically moves a centre by 0.1 eV, or by 0.3 for an early metal's d and 0.7 for a metal's p."}, "notes": ["Our DFT code projects the states on free atoms' orbitals, made orthogonal by Löwdin's method, and our own script averages over energy, so counts and shares are approximate.", "A shell's centre is the mean energy of the middle 80% of its filled states, over all its element's atoms, and its marks are the means around their 10% and 90% points. Its count includes its share of the bonds, so a formally empty shell has one too.", "What a shell has below the lowest energy that is counted, as in the 2s bands of N, O and F, is left out, so its count can be short.", "Energies are from the valence-band top, and states are counted down to −12 eV, or −17 for Cs 5p. A shell may have gaps between its marks, so its centre is a mean and needn't be a level. Weight in a distant band can pull a mark far out, and the centre too.", "The shares of the highest filled and the lowest empty state are means over any states that are degenerate with them. Those within 0.3 eV can differ, since a flatter band nearby can outweigh that state.", "The empty d shell of Cs isn't projected on, so the other atoms' shares take in part of that weight.", "The d shell of Nd is wide enough to take in part of the neighbours' states, so its weight in the filled states can be too high.", "These states are calculated without spin–orbit coupling, which would split Cs 5p.", "The remaining notes are on the crystal's structure and ground state.", "A real form can lie above another if it is made at high pressure or temperature. DFT can also misrank two forms, as r²SCAN puts rutile above anatase, and hcp Co above bcc.", "Nd is calculated as trivalent, with its 4f electrons held in the core, so their moment and levels are left out. Its PAW file is pslibrary's, regenerated with an added f projector that was set by agreement with VASP.", "The gap in r²SCAN is usually too narrow, but the 4f levels that are left out, above all Pr's and Tb's, can really lie inside a wide gap, and make the real one narrower still."], "caution": "Some of these results are doubtful; see the notes after them.", "structure": {"cell": {"a": 7.165, "b": 9.234, "c": 8.832, "beta": 99.6}, "sites": [["Cs", "2a", 0.1704, 0.0002, 0.1759], ["Nd", "2a", 0.2989, 0.1646, 0.6973], ["P", "2a", 0.1453, 0.5369, 0.5427], ["P", "2a", 0.1927, 0.5919, 0.2267], ["P", "2a", 0.4164, 0.3915, 0.0699], ["P", "2a", 0.4405, 0.773, 0.6256], ["O", "2a", 0.0091, 0.1369, 0.8164], ["O", "2a", 0.0405, 0.1116, 0.4918], ["O", "2a", 0.1579, 0.4004, 0.632], ["O", "2a", 0.225, 0.4653, 0.1099], ["O", "2a", 0.2247, 0.5054, 0.3867], ["O", "2a", 0.2919, 0.6467, 0.6386], ["O", "2a", 0.3455, 0.702, 0.2335], ["O", "2a", 0.3466, 0.9157, 0.5937], ["O", "2a", 0.36, 0.3194, 0.9204], ["O", "2a", 0.4244, 0.9972, 0.9087], ["O", "2a", 0.4216, 0.2198, 0.4696], ["O", "2a", 0.4532, 0.2671, 0.198]], "relaxed_in": "r²SCAN", "starting_structure": "a calculated one from the Materials Project"}, "values": {"filled_shells": {"Cs 5p": {"electrons_per_atom": 6.0, "centre_eV": -5.56, "lower_mark_eV": -5.9, "upper_mark_eV": -4.6}, "Nd 5d": {"electrons_per_atom": 1.1, "centre_eV": -3.48, "lower_mark_eV": -5.6, "upper_mark_eV": -0.9}, "P 3p": {"electrons_per_atom": 1.1, "centre_eV": -5.46, "lower_mark_eV": -9.9, "upper_mark_eV": -1.7}, "O 2p": {"electrons_per_atom": 5.0, "centre_eV": -2.67, "lower_mark_eV": -6.9, "upper_mark_eV": -0.5}}, "shares_within_0.3_eV_of_the_valence_band_top_percent": {"O 2p": 97, "P 3p": 1, "Nd 5d": 1, "the rest": 2}, "shares_within_0.3_eV_of_the_conduction_band_bottom_percent": {"Nd 5d": 6, "O 2p": 3, "P 3p": 1, "the rest": 91}, "shares_of_the_highest_filled_state_percent": {"O 2p": 98, "the rest": 1}, "shares_of_the_lowest_empty_state_percent": {"Nd 5d": 3, "O 2p": 2, "the rest": 95}}, "ground_state": {"method": "r²SCAN", "program": "our DFT code", "energy_above_hull_meV_per_atom": 7, "magnetic_order_without_4f_moments": "none"}, "notes_on_the_results": {"notes": ["The highest energy at which Cs 5p holds most of the states is −5.53 eV, with no empty range between that and the next filled states.", "The rest of the states lies in shells that aren't named, such as most elements' outer s, or in no orbital, as between the atoms. At the conduction-band bottom it is so large that the named shells are a poor description. Most metals' empty p shells aren't projected on, so their neighbours' counts and shares take in part of that weight.", "The remaining notes are on the crystal's structure and ground state.", "The crystal lies 7 meV per atom above another structure of this formula, a measured one (COD 1541197) in space group P2_1/c."]}, "run_times": {"this_property": ["Our DFT code, r²SCAN single point with density of states (36 atoms, 36 k-points, 336-point k-mesh for the density of states): 3.0 min on 16 vCPUs (AMD EPYC)."]}}